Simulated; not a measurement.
{"series": "Permittivity and gap: perovskite ATiO₃ with 1 In for Ti and 1 F for O in 8 formula units, in the lowest arrangement found, stress-free", "what_changes": "A", "about": "These values are gathered from the members' own records, and the series may have further members that aren't given here. A pair of members is compared in the methods that have both. The methods disagree on it if two put it in opposite orders, each by more than any stated margin, and it's otherwise too close to tell if one is within that margin. Signs are counted likewise. A percentage is null where the mean size is within the margin. Agreement between methods doesn't show that they're right.", "quantities": [{"quantity": "1000 over the mean static permittivity", "methods_and_checks": [{"for": ["Ba"], "about": "DFT in VASP at 0 K, in small ordered cells, from structures that the learned potential PET-MAD proposed. Each functional has its own relaxations. A ferroelectric cell's permittivity is that of one frozen domain. So a dopant or strain that makes it more polar can lower it here, and yet raise it at room temperature, by bringing the Curie point nearer. No such permittivity has a check against measurements. Of the checks against measurements that bear on such cells, r²SCAN+rVV10 passed 2 and missed 3, as the members' records say. It missed the check of changes with doping and alloying. A doped cell is one arrangement in one shape of cell, either of which can decide the sign of a change."}, {"for": ["Ca"], "about": "DFT in VASP at 0 K, in small ordered cells, from structures that the learned potential PET-MAD proposed. Each functional has its own relaxations. A ferroelectric cell's permittivity is that of one frozen domain. So a dopant or strain that makes it more polar can lower it here, and yet raise it at room temperature, by bringing the Curie point nearer. No such permittivity has a check against measurements. Of the checks against measurements that bear on such cells, r²SCAN+rVV10 passed 2 and missed 3, as the members' records say. It missed the check of changes with doping and alloying. A doped cell is one arrangement in one shape of cell, either of which can decide the sign of a change. Undoped CaTiO₃'s permittivity in r²SCAN+rVV10 is about 290 to 590 along its axes, against a measured 170 at room temperature (quoted by Železný and others)."}, {"for": ["Sr"], "about": "DFT in VASP at 0 K, in small ordered cells, from structures that the learned potential PET-MAD proposed. Each functional has its own relaxations. A ferroelectric cell's permittivity is that of one frozen domain. So a dopant or strain that makes it more polar can lower it here, and yet raise it at room temperature, by bringing the Curie point nearer. No such permittivity has a check against measurements. Of the checks against measurements that bear on such cells, r²SCAN+rVV10 passed 2 and missed 3, as the members' records say. It missed the check of changes with doping and alloying. A doped cell is one arrangement in one shape of cell, either of which can decide the sign of a change. Undoped SrTiO₃ is slightly ferroelectric here in r²SCAN+rVV10 and PBEsol, but not in the LDA, so a change that undoes this can raise its permittivity. The real crystal isn't polar even when cold, because of its ions' quantum motion, which is left out here."}], "members": [{"member": "Ba", "note": "By formal charges, its ions' shifts give a polarisation in µC/cm² of 18.9 in r²SCAN+rVV10, 19 in PBEsol and 15.5 in the LDA. Its own record lists a doubt.", "r²SCAN+rVV10": 28.7, "PBEsol": 25.6, "LDA": 18.9}, {"member": "Ca", "note": "By formal charges, its ions' shifts give a polarisation in µC/cm² of 6.7 in r²SCAN+rVV10, 8.5 in PBEsol and 3.9 in the LDA. Its own record lists a doubt.", "r²SCAN+rVV10": 8.7, "PBEsol": 9.1, "LDA": 7.2}, {"member": "Sr", "note": "By formal charges, its ions' shifts give a polarisation in µC/cm² of 12.2 in r²SCAN+rVV10, 15.2 in PBEsol and 9.8 in the LDA. Its own record lists a doubt.", "r²SCAN+rVV10": 8.7, "PBEsol": 10.9, "LDA": 8.2}], "agreement": {"margin": 0.4, "all methods": {"on_each_member's_sign": {"agree": 3, "disagree": 0}, "on_each_pair's_order": {"agree": 2, "disagree": 0, "too_close_to_tell": 1}}, "PBEsol against r²SCAN+rVV10": {"on_each_member's_sign": {"agree": 3, "disagree": 0}, "on_each_pair's_order": {"agree": 2, "disagree": 0, "too_close_to_tell": 1}, "mean_difference": -0.167, "mean_absolute_difference_as_percent_of_the_mean_size": 12.4, "mean_absolute_difference_in_changes_between_members_as_percent_of_their_mean_size": 26.5}, "LDA against r²SCAN+rVV10": {"on_each_member's_sign": {"agree": 3, "disagree": 0}, "on_each_pair's_order": {"agree": 2, "disagree": 0, "too_close_to_tell": 1}, "mean_difference": -3.93, "mean_absolute_difference_as_percent_of_the_mean_size": 25.6, "mean_absolute_difference_in_changes_between_members_as_percent_of_their_mean_size": 46.5}}}, {"quantity": "the permittivity between fields of ±1 MV/cm along the most polarisable axis", "methods_and_checks": ["DFT in VASP at 0 K, in small ordered cells, from structures that the learned potential PET-MAD proposed. Each functional has its own relaxations. Of the checks against measurements that bear on such cells, r²SCAN+rVV10 passed none and missed 1, as the members' records say. A doped cell is one arrangement in one shape of cell, either of which can decide the sign of a change."], "members": [{"member": "Ba", "note": "The field switches it in the LDA. Its own record lists a doubt.", "r²SCAN+rVV10": 44.8, "PBEsol": 56.5, "LDA": 200.0}, {"member": "Ca", "note": "The field switches it in r²SCAN+rVV10 and PBEsol. Its own record lists a doubt.", "r²SCAN+rVV10": 163.0, "PBEsol": 172.0, "LDA": 135.0}, {"member": "Sr", "note": "The field switches it in every functional. Its own record lists a doubt.", "r²SCAN+rVV10": 194.0, "PBEsol": 207.0, "LDA": 179.0}], "agreement": {"margin": 5.4, "all methods": {"on_each_member's_sign": {"agree": 3, "disagree": 0}, "on_each_pair's_order": {"agree": 1, "disagree": 2}}, "PBEsol against r²SCAN+rVV10": {"on_each_member's_sign": {"agree": 3, "disagree": 0}, "on_each_pair's_order": {"agree": 3, "disagree": 0}, "mean_difference": 11.2, "mean_absolute_difference_as_percent_of_the_mean_size": 8.4, "mean_absolute_difference_in_changes_between_members_as_percent_of_their_mean_size": 2.7}, "LDA against r²SCAN+rVV10": {"on_each_member's_sign": {"agree": 3, "disagree": 0}, "on_each_pair's_order": {"agree": 1, "disagree": 2}, "mean_difference": 37.4, "mean_absolute_difference_as_percent_of_the_mean_size": 49.3, "mean_absolute_difference_in_changes_between_members_as_percent_of_their_mean_size": 122.8}}}, {"quantity": "the gap, in eV", "methods_and_checks": ["DFT in VASP at 0 K, in small ordered cells, from structures that the learned potential PET-MAD proposed. Each functional has its own relaxations, but for the hybrids and any G₀W₀, which are on the r²SCAN+rVV10 structures. Of the checks against measurements that bear on such cells, HSE06 passed 1 and missed none, as the members' records say. A doped cell is one arrangement in one shape of cell, either of which can decide the sign of a change."], "members": [{"member": "Ba", "note": "Its own record lists a doubt.", "r²SCAN+rVV10": 2.67, "PBEsol": 2.29, "LDA": 2.13, "HSE06": 3.85, "dielectric-dependent hybrid": 3.98}, {"member": "Ca", "note": "Its own record lists a doubt.", "r²SCAN+rVV10": 2.71, "PBEsol": 2.37, "LDA": 2.22, "HSE06": 3.85, "dielectric-dependent hybrid": 3.93}, {"member": "Sr", "note": "Its own record lists a doubt.", "r²SCAN+rVV10": 2.48, "PBEsol": 2.17, "LDA": 2.04, "HSE06": 3.62, "dielectric-dependent hybrid": 3.73}], "agreement": {"margin": 0.02, "all methods": {"on_each_member's_sign": {"agree": 3, "disagree": 0}, "on_each_pair's_order": {"agree": 2, "disagree": 1}}, "PBEsol against r²SCAN+rVV10": {"on_each_member's_sign": {"agree": 3, "disagree": 0}, "on_each_pair's_order": {"agree": 3, "disagree": 0}, "mean_difference": -0.343, "mean_absolute_difference_as_percent_of_the_mean_size": 13.1, "mean_absolute_difference_in_changes_between_members_as_percent_of_their_mean_size": 30.4}, "LDA against r²SCAN+rVV10": {"on_each_member's_sign": {"agree": 3, "disagree": 0}, "on_each_pair's_order": {"agree": 3, "disagree": 0}, "mean_difference": -0.49, "mean_absolute_difference_as_percent_of_the_mean_size": 18.7, "mean_absolute_difference_in_changes_between_members_as_percent_of_their_mean_size": 43.5}, "HSE06 against r²SCAN+rVV10": {"on_each_member's_sign": {"agree": 3, "disagree": 0}, "on_each_pair's_order": {"agree": 2, "disagree": 0, "too_close_to_tell": 1}, "mean_difference": 1.15, "mean_absolute_difference_as_percent_of_the_mean_size": 44.0, "mean_absolute_difference_in_changes_between_members_as_percent_of_their_mean_size": 17.4}, "dielectric-dependent hybrid against r²SCAN+rVV10": {"on_each_member's_sign": {"agree": 3, "disagree": 0}, "on_each_pair's_order": {"agree": 2, "disagree": 1}, "mean_difference": 1.26, "mean_absolute_difference_as_percent_of_the_mean_size": 48.1, "mean_absolute_difference_in_changes_between_members_as_percent_of_their_mean_size": 39.1}}}]}